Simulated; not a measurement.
{"material": "amorphous SiO₂/largely crystalline HfO₂ with an oxide layer of 50% Rb and 50% Ta", "family": "dipole layers between amorphous silica and largely crystalline hafnia", "design": {"dopant": "Rb", "codopant": "Ta", "share": 50}, "added_cations_1e14_per_cm2": {"Rb": 3.63, "Ta": 3.63}, "method": "Learned potentials made this structure. NEP89 quenched the two films, and PET-MAD relaxed them, and then, with every mass set to 25 u, melted the middle of the stack at 5000 K, held it at 3200 K for 4.5 ps, cooled it to 1400 K in 9 ps and then to 100 K, and relaxed it. r²SCAN at 500 eV (PAW, Γ point, dipole correction) then relaxed it for up to 12 steps, towards 0.12 eV/Å. Atoms tagged 0 stayed where the potentials put them, and those tagged 2 moved as one body. The undoped stacks' and crystalline oxides' values were calculated beforehand in the DFT code, with the same PAW files. A threshold shift is the vacuum step of a blank, which is the same stack with a layer of HfO₂, less this stack's.", "check_against_measurements": "This method missed its check: for six elements, differences between mean shifts were 0.32 V off, where 0.25 was allowed and predicting no change gives 0.44. That supports a large change's direction, and not its size. The other quantities are unchecked. No measured shift was compared for Rb.", "limits": "There is no silicon channel, gate metal or fixed charge, and the layer was put at the interface by hand. The potentials have no explicit long-range electrostatics. PET-MAD's energies favour large dipoles more than r²SCAN's do, so it probably exaggerates differences between layers. The slab's free faces can set its gap. The melt's height is fixed by an assumed volume for each oxide, which the added thickness mostly repeats.", "note": "This is one small glass. Its step scatters from glass to glass by 0.6 to 1.2 V, depending on the layer, so only the mean of many is a prediction. A state's shares are as the DFT code divides it among the atoms, and another division would give other shares.", "zero_of_the_shifts": "The blank only adds HfO₂ to HfO₂, which should shift nothing, yet its vacuum step lies 0.26 ± 0.05 V from that of the stack with no layer, for an unknown cause. So the zero of these shifts is unsure by about that much, and those from the blank were mostly more negative than the measured ones.", "threshold_shift_of_all_cells_V": {"mean": -1.18, "standard_error": 0.084, "cells": 128, "mean_from_the_stack_with_no_layer": -0.916}, "r2SCAN": {"vacuum_step_hafnia_less_silica_eV": -0.575, "slab_gap_eV": 4.279, "highest_filled_state_shares": {"O": 0.95, "Si": 0.0, "Hf": 0.04, "Ta": 0.0, "Rb": 0.0}, "lowest_empty_state_shares": {"O": 0.37, "Si": 0.01, "Hf": 0.06, "Ta": 0.55, "Rb": 0.01}, "threshold_shift_V": -1.425, "largest_force_left_eV_per_angstrom": 0.209, "dopants": {"Rb": {"effective_coordination_number": 6.34, "oxygen_bond_angstrom": 2.957, "share_of_its_oxygens_on_Si": 0.38, "share_of_its_oxygens_on_Hf": 0.58}, "Ta": {"effective_coordination_number": 4.94, "oxygen_bond_angstrom": 1.932, "share_of_its_oxygens_on_Si": 0.28, "share_of_its_oxygens_on_Hf": 0.56}}, "Si_O_Si_bridges": 45, "oxygens_on_one_Si": 6, "O_O_bonds": 0}, "HSE06_on_that_structure": {"vacuum_step_hafnia_less_silica_eV": -0.678, "slab_gap_eV": 5.397}, "structure_from_the_learned_potentials": {"cell_angstrom": [10.5, 10.5, 29.0], "elements": "O O O O Si O O Si O O O Si O O Si O O Si O O O O O O O O O O Si O Si O Si O O Si O Si O O O O Si O Si O O Si O O Si Si Si O O Si O O O O O Si Si O Si Si O Si Si Si O O O O O O O O O O O Hf Hf O Hf Hf O O O O O O O O O O O O O Hf O Hf O Hf O O O Hf O O O O Hf O O O O O Hf O Hf O Hf Hf Hf Hf Hf Hf Hf Hf O O O Hf Hf O O Hf O O O Hf O Hf Ta Rb O O O O Rb O Rb O O Ta Rb Ta O O O O O Ta", "tags": "10111101010011110011001101001001100010001001010101010111000000010100100111211111222121211122212122222212121112221111221211211111212212222222111211111111111111111111", "positions_angstrom": [[8.844, 1.25, 10.582], [8.316, 8.392, 5.269], [4.724, 3.715, 11.507], [1.572, 0.152, 12.008], [10.003, 2.367, 10.48], [8.405, 4.642, 12.442], [6.318, 6.711, 5.091], [4.962, 2.143, 11.476], [1.421, 1.264, 5.345], [6.537, 0.04, 9.966], [6.534, 1.057, 5.77], [5.37, 5.598, 5.782], [4.07, 9.533, 9.992], [4.24, 5.457, 9.679], [8.608, 8.658, 11.342], [2.448, 2.944, 14.08], [9.181, 1.003, 5.411], [1.27, 0.757, 8.642], [7.837, 9.894, 12.082], [10.34, 2.947, 11.968], [0.269, 9.429, 5.545], [5.67, 9.144, 5.577], [8.094, 7.275, 12.025], [3.052, 7.496, 8.721], [2.613, 5.385, 7.386], [6.622, 5.46, 10.731], [7.86, 4.992, 7.947], [8.038, 2.604, 7.127], [5.064, 5.246, 11.112], [3.978, 0.631, 5.546], [2.709, 4.539, 6.001], [9.145, 5.93, 10.118], [2.693, 8.722, 9.729], [3.137, 3.019, 6.299], [5.168, 0.045, 7.843], [8.206, 8.943, 8.17], [1.515, 9.746, 9.235], [0.126, 0.5, 5.928], [1.202, 4.577, 5.409], [2.591, 0.856, 7.715], [0.886, 1.801, 9.811], [9.595, 8.329, 7.591], [6.825, 8.054, 5.852], [4.672, 6.054, 12.447], [2.78, 1.459, 6.214], [4.557, 1.629, 9.979], [8.992, 4.563, 5.607], [8.062, 5.798, 11.364], [10.44, 6.802, 5.617], [6.53, 1.8, 11.843], [10.389, 5.257, 6.09], [1.14, 9.082, 12.15], [3.793, 6.082, 8.226], [10.182, 8.8, 11.524], [9.464, 3.525, 9.516], [7.446, 0.662, 11.141], [3.939, 5.173, 5.114], [8.042, 10.459, 7.604], [7.034, 8.044, 7.481], [0.086, 0.824, 7.541], [4.993, 6.322, 7.183], [9.786, 8.22, 5.976], [7.77, 4.099, 6.597], [8.283, 8.705, 9.754], [9.235, 4.966, 8.816], [5.032, 0.18, 9.417], [6.305, 4.276, 5.939], [5.329, 0.082, 6.22], [9.512, 3.696, 13.212], [7.97, 1.132, 6.492], [10.423, 5.112, 7.724], [2.15, 8.188, 11.185], [9.87, 1.274, 17.907], [9.912, 6.984, 20.317], [5.738, 7.048, 23.855], [1.915, 7.738, 19.097], [1.627, 10.456, 19.819], [0.406, 5.695, 17.691], [3.996, 6.955, 16.49], [7.382, 5.849, 18.285], [8.501, 1.796, 22.093], [1.781, 8.793, 23.481], [4.367, 0.044, 22.382], [9.646, 8.732, 18.251], [9.614, 3.546, 22.382], [6.267, 5.073, 19.734], [5.779, 5.291, 21.899], [0.02, 4.702, 13.956], [4.346, 8.283, 14.028], [5.04, 4.97, 18.121], [8.18, 7.042, 23.907], [2.928, 0.044, 23.906], [3.252, 5.294, 22.094], [4.631, 3.564, 20.291], [0.487, 7.046, 23.853], [0.207, 3.037, 16.192], [5.738, 3.544, 23.857], [0.53, 8.792, 21.896], [2.928, 3.544, 23.909], [1.78, 5.294, 23.481], [8.179, 0.043, 23.906], [7.033, 8.793, 23.483], [2.726, 4.51, 16.85], [1.781, 1.792, 23.482], [9.922, 9.975, 15.954], [0.529, 5.294, 21.895], [9.624, 0.036, 20.242], [3.419, 3.722, 18.567], [7.179, 3.291, 19.607], [3.251, 1.795, 22.093], [8.503, 8.793, 22.092], [8.5, 5.295, 22.091], [2.243, 6.595, 17.542], [10.076, 3.525, 20.16], [2.002, 10.496, 16.98], [6.146, 6.24, 15.362], [8.179, 3.545, 23.909], [5.779, 1.786, 21.899], [1.57, 4.239, 15.227], [0.528, 1.785, 21.897], [0.306, 1.645, 19.67], [4.289, 9.273, 18.175], [7.031, 1.792, 23.483], [5.897, 6.779, 17.292], [3.133, 0.349, 18.576], [0.335, 5.32, 19.638], [0.384, 8.77, 19.765], [8.484, 10.243, 17.972], [4.366, 3.545, 22.386], [5.902, 1.842, 19.809], [2.928, 7.044, 23.907], [5.779, 8.792, 21.899], [4.536, 0.148, 20.294], [9.617, 0.045, 22.38], [7.031, 5.294, 23.484], [3.251, 8.794, 22.092], [0.488, 3.546, 23.851], [4.366, 7.046, 22.382], [5.738, 0.045, 23.855], [0.487, 0.044, 23.853], [6.813, 8.604, 17.731], [5.683, 9.029, 19.506], [5.386, 7.067, 19.802], [9.617, 7.045, 22.38], [4.394, 6.594, 14.42], [1.742, 5.434, 11.717], [0.621, 0.954, 14.456], [2.653, 5.787, 14.434], [4.045, 1.408, 12.557], [2.056, 2.263, 18.865], [6.532, 3.395, 16.117], [7.012, 0.192, 19.325], [9.176, 6.937, 15.971], [4.603, 1.894, 18.202], [2.963, 10.446, 14.665], [9.715, 1.528, 15.75], [5.592, 10.157, 15.424], [2.354, 1.145, 13.463], [7.925, 0.998, 16.346], [1.361, 7.864, 16.246], [1.112, 8.693, 13.701], [2.31, 5.145, 19.421], [8.875, 2.604, 14.243], [1.248, 9.56, 15.522]]}, "structure_after_r2SCAN": {"cell_angstrom": [10.5, 10.5, 29.0], "elements": "O O O O Si O O Si O O O Si O O Si O O Si O O O O O O O O O O Si O Si O Si O O Si O Si O O O O Si O Si O O Si O O Si Si Si O O Si O O O O O Si Si O Si Si O Si Si Si O O O O O O O O O O O Hf Hf O Hf Hf O O O O O O O O O O O O O Hf O Hf O Hf O O O Hf O O O O Hf O O O O O Hf O Hf O Hf Hf Hf Hf Hf Hf Hf Hf O O O Hf Hf O O Hf O O O Hf O Hf Ta Rb O O O O Rb O Rb O O Ta Rb Ta O O O O O Ta", "tags": "10111101010011110011001101001001100010001001010101010111000000010100100111211111222121211122212122222212121112221111221211211111212212222222111211111111111111111111", "positions_angstrom": [[8.863, 1.247, 10.566], [8.316, 8.392, 5.269], [5.167, 3.783, 11.368], [1.695, 0.229, 11.844], [9.996, 2.386, 10.443], [8.272, 4.623, 12.256], [6.318, 6.711, 5.091], [5.067, 2.208, 11.453], [1.421, 1.264, 5.345], [6.57, 0.042, 9.962], [6.534, 1.057, 5.77], [5.37, 5.598, 5.782], [4.092, 9.562, 9.974], [4.227, 5.418, 9.636], [8.707, 8.695, 11.305], [2.161, 3.151, 13.871], [9.181, 1.003, 5.411], [1.27, 0.757, 8.642], [7.897, 9.878, 12.082], [10.339, 3.036, 11.889], [0.269, 9.429, 5.545], [5.67, 9.144, 5.577], [8.331, 7.31, 12.064], [3.098, 7.519, 8.672], [2.613, 5.385, 7.386], [6.614, 5.866, 10.645], [7.86, 4.992, 7.947], [8.038, 2.604, 7.127], [5.128, 5.342, 11.016], [3.978, 0.631, 5.546], [2.709, 4.539, 6.001], [9.19, 5.964, 10.077], [2.733, 8.739, 9.676], [3.137, 3.019, 6.299], [5.168, 0.045, 7.843], [8.206, 8.943, 8.17], [1.534, 9.737, 9.181], [0.126, 0.5, 5.928], [1.202, 4.577, 5.409], [2.591, 0.856, 7.715], [0.881, 1.827, 9.779], [9.595, 8.329, 7.591], [6.825, 8.054, 5.852], [4.533, 6.042, 12.317], [2.78, 1.459, 6.214], [4.621, 1.658, 9.978], [8.992, 4.563, 5.607], [8.082, 5.906, 11.3], [10.44, 6.802, 5.617], [6.558, 1.699, 11.918], [10.389, 5.257, 6.09], [1.209, 9.185, 12.001], [3.793, 6.082, 8.226], [10.26, 8.982, 11.318], [9.419, 3.51, 9.468], [7.486, 0.636, 11.148], [3.939, 5.173, 5.114], [8.042, 10.459, 7.604], [7.034, 8.044, 7.481], [0.086, 0.824, 7.541], [4.993, 6.322, 7.183], [9.786, 8.22, 5.976], [7.77, 4.099, 6.597], [8.253, 8.677, 9.749], [9.235, 4.966, 8.816], [5.068, 0.202, 9.418], [6.305, 4.276, 5.939], [5.329, 0.082, 6.22], [9.438, 3.793, 13.076], [7.97, 1.132, 6.492], [10.423, 5.112, 7.724], [2.19, 8.198, 11.112], [9.889, 1.288, 17.565], [10.076, 6.952, 19.856], [5.848, 7.04, 23.412], [2.098, 7.772, 18.722], [1.752, 10.49, 19.486], [0.621, 5.589, 17.082], [4.166, 7.058, 16.264], [7.612, 5.843, 17.909], [8.611, 1.789, 21.65], [1.891, 8.786, 23.039], [4.477, 0.037, 21.939], [9.783, 8.687, 17.861], [9.724, 3.539, 21.939], [6.45, 5.047, 19.326], [5.889, 5.283, 21.456], [-0.144, 4.883, 13.807], [4.267, 8.377, 13.758], [5.246, 4.94, 17.712], [8.29, 7.035, 23.465], [3.038, 0.036, 23.463], [3.362, 5.287, 21.651], [4.779, 3.569, 19.87], [0.597, 7.038, 23.411], [0.121, 3.083, 15.958], [5.848, 3.536, 23.414], [0.64, 8.785, 21.454], [3.038, 3.536, 23.466], [1.89, 5.286, 23.038], [8.289, 0.036, 23.463], [7.143, 8.785, 23.04], [2.976, 4.463, 16.436], [1.891, 1.784, 23.039], [9.841, 10.001, 15.661], [0.639, 5.287, 21.452], [9.729, 0.005, 19.799], [3.571, 3.737, 18.166], [7.321, 3.266, 19.193], [3.361, 1.788, 21.65], [8.613, 8.786, 21.65], [8.61, 5.287, 21.649], [2.42, 6.656, 17.17], [10.193, 3.537, 19.718], [1.88, 10.613, 16.777], [6.166, 6.29, 14.965], [8.289, 3.538, 23.466], [5.889, 1.778, 21.457], [1.375, 4.437, 15.194], [0.638, 1.778, 21.455], [0.423, 1.643, 19.268], [4.402, 9.409, 17.68], [7.141, 1.785, 23.041], [6.115, 6.753, 16.935], [3.228, 0.421, 18.209], [0.436, 5.297, 19.145], [0.537, 8.779, 19.351], [8.574, 10.176, 17.651], [4.476, 3.538, 21.943], [6.028, 1.841, 19.377], [3.038, 7.036, 23.464], [5.889, 8.784, 21.456], [4.616, 0.168, 19.866], [9.727, 0.037, 21.937], [7.141, 5.286, 23.041], [3.361, 8.786, 21.649], [0.598, 3.538, 23.408], [4.476, 7.038, 21.94], [5.848, 0.038, 23.412], [0.597, 0.037, 23.411], [6.957, 8.62, 17.333], [5.74, 9.058, 19.042], [5.532, 7.074, 19.263], [9.727, 7.037, 21.937], [4.316, 6.704, 14.229], [1.717, 5.486, 11.703], [0.524, 1.006, 14.196], [2.528, 6.007, 14.366], [4.041, 1.705, 12.556], [2.164, 2.324, 18.511], [6.302, 3.352, 15.468], [7.104, 0.156, 18.998], [9.251, 7.056, 15.479], [4.712, 1.924, 17.778], [2.919, 10.658, 14.518], [9.63, 1.57, 15.515], [5.641, 10.25, 14.971], [2.274, 1.35, 13.318], [7.87, 1.038, 16.101], [1.445, 8.001, 16.032], [1.106, 8.756, 13.525], [2.407, 5.189, 18.959], [8.775, 2.681, 14.046], [1.22, 9.669, 15.305]]}, "run_times": ["melt and quench of 2 cells with the learned potential PET-MAD, 64 runs (164 atoms): 2,657 to 6,683 s each on 4 vCPUs (AMD EPYC, Intel Xeon).", "r²SCAN relaxation, 128 runs (164 atoms): 102 to 1,099 s each on 16 vCPUs (AMD EPYC, Intel Xeon).", "HSE06 single point, 4 runs (164 atoms): 450 to 1,037 s each on 16 vCPUs (AMD EPYC, Intel Xeon)."]}